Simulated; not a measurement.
{"formula": "Sr2Pt5B4", "space_group": "C2/m", "property": "orbital make-up of the electronic states", "method": {"name": "r²SCAN, with Löwdin's projections of the states", "program": "our DFT code", "known_error": "In our tests on 61 crystals, our DFT code and VASP agreed within 0.05 eV on a centre and 1 point on a share nine times in ten, but another choice of orbitals often changes a share by 10 to 60% of itself, and typically moves a centre by 0.1 eV, or by 0.3 for an early metal's d and 0.7 for a metal's p."}, "notes": ["Our DFT code projects the states on free atoms' orbitals, made orthogonal by Löwdin's method, and our own script averages over energy, so counts and shares are approximate.", "A shell's centre is the mean energy of the middle 80% of its filled states, over all its element's atoms, and its marks are the means around their 10% and 90% points. Its count includes its share of the bonds, so a formally empty shell has one too.", "Energies are from the Fermi level, and states are counted down to −12 eV, or −17 for B 2p. A shell may have gaps between its marks, so its centre is a mean and needn't be a level. Weight in a distant band can pull a mark far out, and the centre too.", "Densities of states are of both spins, and are converged to about 5%, except beside narrow peaks and in dips. Those at the Fermi level are averaged over about 0.1 eV, so beside a steep edge they take in its tail.", "The rest of the states lies in shells that aren't named, such as most elements' outer s, or in no orbital, as between the atoms. Most metals' empty p shells aren't projected on, so their neighbours' counts and shares take in part of that weight.", "The empty d shell of Sr is projected on for the shares, and not for the counts.", "The d shell of Sr is wide enough to take in part of the neighbours' states, so its weight at the Fermi level can be too high.", "These states are calculated without spin–orbit coupling, which would split Pt 5d."], "values": {"filled_shells": {"Pt 5d": {"electrons_per_atom": 8.9, "centre_eV": -3.68, "lower_mark_eV": -6.2, "upper_mark_eV": -1.6}, "B 2p": {"electrons_per_atom": 2.7, "centre_eV": -4.79, "lower_mark_eV": -9.1, "upper_mark_eV": -1.0}}, "states_at_the_fermi_level_per_eV_per_atom": 0.22, "mean_states_per_eV_per_atom_in_ranges_from_the_fermi_level": {"−1.5 to 0 eV": 0.36, "−0.3 to 0 eV": 0.25, "0 to 0.3 eV": 0.24, "0 to 1.5 eV": 0.28}, "shares_at_the_fermi_level_percent": {"Pt 5d": 39, "B 2p": 32, "Sr 4d": 14, "the rest": 14}, "states_at_the_fermi_level_per_eV_per_atom_of_its_element": {"Sr 4d": 0.17, "Pt 5d": 0.19, "B 2p": 0.19}}, "structure": {"cell": {"a": 10.21, "b": 5.499, "c": 7.384, "beta": 124.83}, "sites": [["Sr", "4i", 0.2804, 0, 0.8687], ["Pt", "2a", 0, 0, 0], ["Pt", "8j", 0.0745, 0.2445, 0.3736], ["B", "4i", 0.221, 0, 0.3258], ["B", "4i", 0.402, 0, 0.3729]], "relaxed_in": "r²SCAN", "starting_structure": "a calculated one from the Alexandria database"}, "ground_state": {"method": "r²SCAN", "program": "our DFT code", "energy_above_hull_meV_per_atom": 77, "magnetic_order": "none"}, "notes_on_the_results": {"notes": ["Within 1.5 eV of the Fermi level the density of states, per eV and atom and averaged over about 0.1 eV, is highest (0.61) at the lower end of that range. Within 1.5 eV of the Fermi level it is lowest (0.17) at +1.45 eV."]}, "run_times": {"this_property": ["Our DFT code, r²SCAN single point with density of states, 2 runs (11 atoms, 8×8×8 k-mesh, 14×14×14 k-mesh for the density of states): 49 s each on 16 vCPUs (AMD EPYC).", "Of these, the runs added for the analysis of the shells (methods run: r²SCAN) used 13 vCPU-minutes.", "Of these, the runs added for the analysis of the Fermi level (methods run: r²SCAN) used 13 vCPU-minutes.", "A calculation may also rest on runs that weren't added for it."]}}